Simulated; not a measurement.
{"formula": "TlSrVO4", "space_group": "P2_12_12_1", "property": "orbital make-up of the electronic states", "method": {"name": "r²SCAN, with Löwdin's projections of the states", "program": "our DFT code", "known_error": "In our tests on 61 crystals, our DFT code and VASP agreed within 0.05 eV on a centre and 1 point on a share nine times in ten, but another choice of orbitals often changes a share by 10 to 60% of itself, and typically moves a centre by 0.1 eV, or by 0.3 for an early metal's d and 0.7 for a metal's p."}, "notes": ["Our DFT code projects the states on free atoms' orbitals, made orthogonal by Löwdin's method, and our own script averages over energy, so counts and shares are approximate.", "A shell's centre is the mean energy of the middle 80% of its filled states, over all its element's atoms, and its marks are the means around their 10% and 90% points. Its count includes its share of the bonds, so a formally empty shell has one too.", "What a shell has below the lowest energy that is counted, as in the 2s bands of N, O and F, is left out, so its count can be short.", "Energies are from the valence-band top, and states are counted down to −12 eV, or −17 for Tl 6s. A shell may have gaps between its marks, so its centre is a mean and needn't be a level. Weight in a distant band can pull a mark far out, and the centre too.", "The shares of the highest filled and the lowest empty state are means over any states that are degenerate with them. Those within 0.3 eV can differ, since a flatter band nearby can outweigh that state.", "The rest of the states lies in shells that aren't named, such as most elements' outer s, or in no orbital, as between the atoms. Most metals' empty p shells aren't projected on, so their neighbours' counts and shares take in part of that weight.", "The empty d shell of Sr is projected on for the shares, and not for the counts.", "The d shell of Sr is wide enough to take in part of the neighbours' states, so its weight in the filled states can be too high.", "These states are calculated without spin–orbit coupling, which would split Tl 6p.", "The remaining notes are on the crystal's structure and ground state.", "In our tests on thirteen oxides of pentavalent V, the gap in r²SCAN was from 13% narrower than the measured one to 30% wider, and more often wider."], "structure": {"cell": {"a": 5.863, "b": 7.572, "c": 10.01}, "sites": [["Tl", "4a", 0.0211, 0.0857, 0.422], ["Sr", "4a", 0.0234, 0.2508, 0.7949], ["V", "4a", 0.0155, 0.5319, 0.418], ["O", "4a", -0.001, 0.4486, 0.5776], ["O", "4a", 0.069, 0.7517, 0.4357], ["O", "4a", 0.238, 0.9923, 0.1643], ["O", "4a", 0.2459, 0.4504, 0.3329]], "relaxed_in": "r²SCAN", "starting_structure": "a measured one from the Crystallography Open Database"}, "values": {"filled_shells": {"Tl 6s": {"electrons_per_atom": 1.8, "centre_eV": -2.81, "lower_mark_eV": -5.1, "upper_mark_eV": -0.2}, "Tl 6p": {"electrons_per_atom": 0.6, "centre_eV": -2.73, "lower_mark_eV": -4.0, "upper_mark_eV": -1.0}, "V 3d": {"electrons_per_atom": 3.0, "centre_eV": -3.29, "lower_mark_eV": -4.2, "upper_mark_eV": -2.3}, "O 2p": {"electrons_per_atom": 4.9, "centre_eV": -2.22, "lower_mark_eV": -3.7, "upper_mark_eV": -0.8}}, "shares_within_0.3_eV_of_the_valence_band_top_percent": {"O 2p": 54, "Tl 6s": 36, "V 3d": 4, "Tl 6p": 2, "Sr 4d": 1, "the rest": 2}, "shares_within_0.3_eV_of_the_conduction_band_bottom_percent": {"V 3d": 65, "O 2p": 20, "Tl 6p": 7, "Sr 4d": 3, "the rest": 4}, "shares_of_the_highest_filled_state_percent": {"O 2p": 58, "Tl 6s": 34, "V 3d": 4, "Tl 6p": 1, "Sr 4d": 1, "the rest": 2}, "shares_of_the_lowest_empty_state_percent": {"V 3d": 62, "O 2p": 15, "Tl 6p": 13, "Sr 4d": 4, "the rest": 6}}, "ground_state": {"method": "r²SCAN", "program": "our DFT code", "energy_above_hull_meV_per_atom": 0, "magnetic_order": "none"}, "run_times": {"this_property": ["Our DFT code, r²SCAN single point with density of states, 2 runs (28 atoms, 60 k-points, 480-point k-mesh for the density of states): 2.1 to 2.2 min each on 16 vCPUs (AMD EPYC).", "Of these, the runs added for the analysis of the shells (methods run: r²SCAN) used 34 vCPU-minutes.", "Of these, the runs added for the analysis of the band edges (methods run: r²SCAN) used 35 vCPU-minutes.", "A calculation may also rest on runs that weren't added for it."]}}